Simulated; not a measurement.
{"formula": "WSi2", "space_group": "I4/mmm", "property": "plasma frequency and Fermi velocity", "method": {"name": "r²SCAN", "program": "The DFT code and BoltzTraP2 26.3.1", "known_error": "In our tests on 28 metals, its plasma frequencies missed the measured ones by 13% in the median and were mostly too high, most of all in the magnets Fe and FeSn, at 1.7 and 2.6 times the measured."}, "notes": ["BoltzTraP2 interpolated the bands from 399 irreducible k-points. The sums over the Fermi surface are at 300 K, without spin–orbit coupling. The plasma frequency is Drude's, unscreened. All electrons are taken to have one mean free path λ, which isn't calculated. Correlations that make electrons heavier are left out."], "caution": "The crystal's structure or ground state is in some doubt; see the notes after the results.", "structure": {"cell": {"a": 3.212, "c": 7.803}, "sites": [["W", "2a", 0, 0, 0], ["Si", "4e", 0, 0, 0.3349]], "relaxed_in": "r²SCAN", "starting_structure": "a measured one from the Crystallography Open Database"}, "values": {"plasma_frequency_eV": 2.73, "rms_fermi_velocity_1e5_m_per_s": 7.77, "resistivity_times_mean_free_path_1e-16_ohm_m2": 51.5, "lowest_plasma_frequency_eV": 2.62, "highest_plasma_frequency_eV": 2.96, "resistivity_times_mean_free_path_along_best_axis_1e-16_ohm_m2": 45.3, "resistivity_times_mean_free_path_along_worst_axis_1e-16_ohm_m2": 55.3}, "measured": ["Measured: plasma energy 1.7 eV (in the basal plane, optical).", "Measured: plasma energy 1.8 eV (along c, optical)."], "ground_state": {"method": "r²SCAN", "program": "dft", "energy_above_hull_meV_per_atom": 0, "magnetic_order": "none"}, "notes_on_the_results": {"notes": ["The plasma frequency is 2.62 eV in the ab plane and 2.96 along c, with a root mean square of 2.73.", "The resistivity times λ is 55.3 × 10⁻¹⁶ Ω m² in the ab plane and 45.3 along c, with a harmonic mean of 51.5.", "The remaining notes are on the crystal's structure and ground state.", "Learned potentials relaxed some other structures of this formula and put them higher, and DFT didn't calculate them, so one may still be lower."]}, "run_times": {"this_property": ["r²SCAN single point with band energies, 3 runs (3 atoms, 1,125 k-points): from 2 s (bands at 320 k-points) to 5 s (bands at 399 k-points) on 4 vCPUs (AMD EPYC), summing to 10 s.", "BoltzTraP2, band interpolation and Boltzmann transport, 2 runs (3 atoms, 2 bands): 6 s (161 irreducible k-points) and 7 s (399 irreducible k-points) on 4 vCPUs (Intel Xeon).", "Together these used 92 vCPU-seconds."]}}